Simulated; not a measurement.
{"material": "A free film of rutile (P4₂/mnm) GeO2 with (101) faces, 5 layers of cations thick, at its crystal's own lattice, bare", "series": ["A free film of a compound in the phase rutile (P4₂/mnm) with (101) faces, 5 layers of cations thick, at its crystal's own lattice, bare. What changes is the compound.", "A free film of rutile (P4₂/mnm) GeO2 with (101) faces, at its crystal's own lattice, bare. What changes is the thickness."], "method": "Plane-wave PAW DFT in VASP 6.6.1, with static nuclei and a 600 eV cutoff, on a neutral periodic film of Ge10O20 with 14 Å of vacuum and a dipole correction. It was cut from the crystal's r²SCAN+rVV10 structure (indexed on a cell of 4.404, 4.404 and 2.875 Å at 90.0°, 90.0° and 90.0°), with a face of 4.404 × 5.259 Å at 90.0°. Energies are on a 2×3 k-mesh that is shifted off Γ. Levels are on a 4×4 one with Γ, which can miss a band's edge, and so are HSE06's energies, as differences from r²SCAN+rVV10's. One-shot HSE06 is HSE06's energy and levels on r²SCAN+rVV10's orbitals, without self-consistency. There is no vibrational energy, substrate or electrode. The learned potential PET-MAD, with an electrostatic term of ours, relaxed 163 arrangements of a face on 1 cut between the layers of cations, with the inside held, and then 21 whole films. It also relaxed 3 starts made from the forms that like films take at another thickness or strain, in a smaller cell or in a like compound. With steps from PET-MAD, r²SCAN+rVV10 relaxed 3 structures, and this is the lowest that keeps the phase. The others ended +0.01 and +0.04 eV from it. No larger cell was searched, and no other phase unless this film or a like one fell into it. Every atom was free, with no symmetry. The other functionals' values are single points on that structure and on its crystal's. By our own marks, a film keeps its phase if at most a twentieth of its middle layers' bonds break, as few are new, and as vectors they lie within 0.35 Å of the crystal's on average. A bond that moves by over 1.2 Å counts as broken.", "known_errors": ["r²SCAN+rVV10's bare surface energies, as means over Wulff shapes, against 17 measured on oxides, nearly all by calorimetry on powders: 28% off on average (our mark is 25%), and 7 are too large in size; the changes between them are 79% off (mark 50%), and 37 of 49 go the right way. This missed our marks. The measurements disagree too: monoclinic ZrO2 has 3.45 J/m² by its heat of solution (Radha et al., 2009), and 1.93 by that of adsorbing water (Drazin and Castro, 2015).", "r²SCAN+rVV10's shifts of the outer atoms, against 18 from diffraction on TiO2, Al2O3, MgO and ZnO: 64% off on average (our mark is 40%), and 12 are too large in size; 16 of 18 have the right sign. This missed our marks.", "The crystals' ionisation energies in HSE06, one-shot or self-consistent, against 9 from photoemission on oxides and GaN: 7% off on average (our mark is 10%), and 3 are too large in size; the changes between them are 71% off (mark 50%), and 24 of 27 go the right way. This missed our marks.", "A search with twice the effort, from another seed, found a lower form, by over 0.02 J/m², in 0 of 40 bare films that keep their phase. The largest gain was 0.00 J/m², or 0% of their mean surface energy.", "The records give the forms so found, but a film with no such start may have missed as much.", "In PBEsol, Quantum ESPRESSO's energies for each area differ from VASP's by 1.1% on average, in 82 of our bare films.", "On average over the 15 of our bare GeO2 films that had both, one-shot HSE06 differs from self-consistent HSE06 by 0.5% in the energy for each area, +0.01 eV (+0.1%) in the ionisation energy and -0.02 eV (-0.6%) in the gap."], "thickness_at_the_crystal's_density_nm": 1.2, "r²SCAN+rVV10_phase": "Of the 24 bonds that its middle has as cut, it has broken 0, and it has made 0 new. As vectors they lie 0.03 Å from the crystal's. The coordination there is 6.0. So it keeps its phase.", "energies": {"about": "The film's energy over that of its crystal, for the area of its two faces, so it's their mean.", "surface_energy_J_per_m2": {"r²SCAN+rVV10": 2.065, "r²SCAN": 1.795, "PBEsol": 1.613, "LDA": 1.945, "one-shot HSE06": 1.615, "spread_as_percent_of_the_main_value": 22}, "the_compound's_usual_phase": "rutile (P4₂/mnm)", "the_film's_energy_over_that_phase's_crystal_meV_per_cation": {"r²SCAN+rVV10": 597.2, "r²SCAN": 519.1, "PBEsol": 466.3, "LDA": 562.5, "one-shot HSE06": 467.0}}, "r²SCAN+rVV10_stress": {"about": "The film's stress beyond its crystal's, as the mean of its two faces. It's positive where a face would shrink, and x is along the cell's first axis.", "surface_stress_N_per_m": {"xx": 0.31, "yy": 1.56, "xy": 0.0}}, "levels_eV": {"the_top's_vacuum_over_the_bottom's": {"r²SCAN+rVV10": 0.0, "r²SCAN": 0.0, "PBEsol": 0.0, "LDA": 0.0}, "about_the_edges": "Against the vacuum beside each face. The film's own edges are its last filled and first empty levels, wherever in the film they lie. The crystal's edges are those of the bulk, placed by the mean potential at the middle layers' cations, so they leave out surface states and confinement.", "the_film's_own_edges": {"r²SCAN+rVV10": {"top": {"ionisation_energy": 7.78, "electron_affinity": 5.62}, "bottom": {"ionisation_energy": 7.78, "electron_affinity": 5.62}, "gap": 2.16}, "one-shot HSE06": {"top": {"ionisation_energy": 8.68, "electron_affinity": 5.3}, "bottom": {"ionisation_energy": 8.67, "electron_affinity": 5.3}, "gap": 3.38}}, "the_crystal's_edges": {"r²SCAN+rVV10": {"top": {"ionisation_energy": 7.79, "electron_affinity": 5.33}, "bottom": {"ionisation_energy": 7.79, "electron_affinity": 5.32}, "gap": 2.46}, "one-shot HSE06": {"top": {"ionisation_energy": 8.69, "electron_affinity": 5.01}, "bottom": {"ionisation_energy": 8.68, "electron_affinity": 5.01}, "gap": 3.68}}}, "r²SCAN+rVV10_structure": {"about": "Coordinations are Hoppe's effective ones, with their weighted bond lengths. An anion's charge is Bader's, with its hydrogens'. A face's anions are those down to 1.2 Å under its outer layer of cations.", "space_group_within_0.05_A": "P2_1/c", "its_cut_leaves_two_like_faces": true, "the_crystal": {"coordination": 6.0, "bond_A": 1.887, "bader_charge_e": 2.59, "anions": ["4 O on 3 cations at 1.89 Å, -1.30 e"]}, "layers_of_cations_from_the_top": {"coordination": [4.1, 6.0, 6.0, 6.0, 4.1], "bond_A": [1.814, 1.884, 1.89, 1.884, 1.814], "bader_charge_e": [2.45, 2.59, 2.59, 2.59, 2.45]}, "spacings_between_them_A": [2.401, 2.415, 2.414, 2.402], "their_changes_from_the_crystal's_percent": [-0.3, 0.3, 0.3, -0.2], "each_face's_anions_and_any_foreign_ones_inside": {"top": ["4 O on 2 cations at 1.83 Å, -1.22 e"], "bottom": ["4 O on 2 cations at 1.83 Å, -1.22 e"]}, "cell_A": [[4.404, 0.0, 0.0], [0.0, 5.259, 0.0], [0.0, 0.0, 25.3]], "fractional_positions": {"O": "0.1718 0.9357 0.7242; 0.3293 0.4357 0.7242; 0.8192 0.4072 0.6641; 0.6818 0.9072 0.6640; 0.2058 0.6726 0.6224; 0.2952 0.1726 0.6224; 0.8026 0.1054 0.5661; 0.6984 0.6054 0.5661; 0.1929 0.3765 0.5292; 0.3080 0.8766 0.5292; 0.8080 0.8062 0.4709; 0.6930 0.3062 0.4709; 0.1985 0.0772 0.4340; 0.3026 0.5772 0.4340; 0.7060 0.0102 0.3776; 0.7950 0.5102 0.3776; 0.1817 0.7754 0.3360; 0.3194 0.2754 0.3360; 0.6716 0.7477 0.2758; 0.8295 0.2477 0.2758", "Ge": "0.0737 0.6545 0.6904; 0.4275 0.1545 0.6904; 0.9909 0.3905 0.5955; 0.5100 0.8905 0.5955; 0.0005 0.0915 0.5000; 0.5005 0.5914 0.5000; 0.0101 0.7921 0.4046; 0.4909 0.2921 0.4046; 0.9271 0.5288 0.3097; 0.5741 0.0288 0.3097"}}, "run_times": ["a crystal's r²SCAN+rVV10 relaxation in VASP, with steps from PET-MAD (6 atoms): 347 s on 16 vCPUs (AMD EPYC).", "a search of the faces with the learned potential PET-MAD, 2 runs (30 atoms): 90 to 110 s each on 16 vCPUs (AMD EPYC).", "a film's r²SCAN+rVV10 relaxation in VASP, with steps from PET-MAD, 3 runs (30 atoms): 544 to 898 s each on 16 vCPUs (AMD EPYC, Intel Xeon).", "relaxations with the learned potential PET-MAD (30 atoms): 25 s on 8 vCPUs (AMD EPYC).", "a film's single points in VASP, in r²SCAN+rVV10, r²SCAN, PBEsol and the LDA, with Bader's charges by critic2 (30 atoms): 526 s on 16 vCPUs (Intel Xeon).", "a film's one-shot HSE06 single point in VASP, after one in r²SCAN+rVV10 (30 atoms): 656 s on 16 vCPUs (AMD EPYC).", "a crystal's single points in VASP, in r²SCAN+rVV10, r²SCAN, PBEsol and the LDA, with Bader's charges by critic2 (6 atoms): 152 s on 8 vCPUs (Intel Xeon).", "a crystal's one-shot HSE06 single point in VASP, after one in r²SCAN+rVV10, 2 runs (6 atoms): 217 to 287 s each on 16 vCPUs (Intel Xeon).", "a crystal's single points in VASP, in r²SCAN+rVV10, r²SCAN, PBEsol and the LDA, with Bader's charges by critic2 (6 atoms): 267 s on 16 vCPUs (AMD EPYC)."]}